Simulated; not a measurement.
{"fragment": "Cl", "formula": "Cl", "covered_by": "CH3*, 8 in the cell, or 7.6 a nm²", "face": "δ-Ni₂Si(100)", "about": "Part of a network of reactions for the thermal atomic layer deposition of Ni2Si on itself. The slab was cut from the crystal at rev-vdW-DF2's lattice (a = 5.016, b = 3.715, c = 7.040 Å), and is 6.9 Å thick, with its lowest 44% of atoms held and Ni outermost. In rev-vdW-DF2 it had the lowest surface energy, by only 1 to 3%, of 57 endings of 9 low-index faces that aren't polar, each in its smallest cell, at chemical potentials midway between those of the film's equilibria with its two neighbouring solids. In rev-vdW-DF2's tests of this slab with Cl, CO and an adatom, a finer k-mesh than the energies' moved an energy of adsorption by up to 0.007 eV (0.5%), a wider cell (where the site was the same) by 0.009 eV (0.7%), and more held layers by 0.07 eV (5.0%), where the percentages are of those energies' mean size. The film is taken to be this form of the crystal, though it may grow in another, or be amorphous.", "method": "Plane-wave PAW DFT in our DFT code. rev-vdW-DF2 made the structures and vibrations, from starts that learned potentials proposed, and r²SCAN+rVV10, optB88-vdW and RPBE are single points on those structures. optB88-vdW is close kin to rev-vdW-DF2, so their agreement shows little. RPBE has no dispersion, so it binds large fragments too weakly, to the slab and to each other. A star marks what is adsorbed. Energies are electronic, with no zero-point energy unless they say so. PET-MAD ran with D3 dispersion. The slab is Ni48Si24, with its lowest 32 atoms held, in a cell of 1.05 nm² by 22.5 Å, with a dipole correction. Its k-mesh is 2×2 shifted for structures and 3×3 for energies, which are extrapolated from a Gaussian smearing of 0.2 eV. Each energy had a search for lower electronic states. rev-vdW-DF2's also tested for a magnet, and the other methods have spin only where it found one. In a bond or a structure the slab's atoms are marked (s) and the layer's (l), and z is from the slab's highest atom under the layer alone. Atoms count as bonded within 1.22 times the sum of their covalent radii plus 0.1 Å, and hollows of different stacking aren't told apart. Wavenumbers are with the slab held still, so by the reduced mass the stretch of a bond to one of its atoms is too low, by up to about half where that atom is much the lighter. The layer is held still too, so the stretch of a heavy atom's bond to one of its light atoms can be several times too low. The layer's copies are spectators, and whatever the equation names is added to them. Every structure has that same count, which stay whole on the slab but are arranged anew, and its energy is taken against the layer alone, as its own search arranged it, which needn't be the lowest way. What is added can squeeze the spectators into the rest of a small cell, which can cost more than on a wide face at this coverage. Only a metal atom that is added, bare or in a complex, may bond to spectators, and not if one of its ligands is their like. Any other bond to one counts as another species, and so as another step. Whether such a layer would form, or last at a process's temperature, isn't tested here.", "the_layer_alone_in_rev-vdW-DF2": {"copies_by_their_bonds": {"C to 1 Ni and 1 Si": 4, "C to 2 Ni": 2, "C to 1 Ni": 2}}, "known_errors": ["Against 9 binding energies of H, O and small molecules on Ru, Rh and Ir, derived from measurements, the mean absolute error was 0.33 eV (29% of the mean size) in rev-vdW-DF2, 0.49 (43%) in r²SCAN+rVV10, 0.33 (29%) in optB88-vdW and 0.29 (25%) in RPBE. In rev-vdW-DF2, all of them were too strong. RPBE's error is mostly that of NH₃ and two alkanes, which it binds too weakly or not at all. In rev-vdW-DF2, 7 differences between them of over 0.2 eV (0.61 on average) were 25% off, and 100% had the right sign. So rev-vdW-DF2 missed our pass mark (0.2 eV and 25%, with differences under 50% off and 85% right in sign). Trends between faces are barely tested. No measured case had a halogen, a precursor or a large ligand, or was on Mo or a compound.", "That check is of clean faces. Among spectators only two values were checked, water's binding among O on Ru and CO's barrier to burning among O on Rh (with 0.44 of a layer, against the measured 0.5), and the mean absolute error was 0.18 eV (20% of the mean size) in rev-vdW-DF2, 0.33 (37%) in r²SCAN+rVV10, 0.18 (21%) in optB88-vdW and 0.27 (30%) in RPBE. These are too few for a pass.", "A lower arrangement may exist. A fragment that is no step's reactant has seldom had such a start.", "Of 161 random states and tops on covered faces, a search twice as long from another seed found one lower by over 0.1 eV for 29 (18%), by 1.12 eV at most, and only a higher one for 25. It found one for 1 of the 2 that had none.", "In 14 random cases with no spin in the narrower cells, VASP's r²SCAN+rVV10 gave the saddles' heights over their two ends within 0.008 eV of this program's on average (1.0% of their mean size), and 0.04 eV at worst."], "search": "The learned potential PET-MAD relaxed 64 starts, and then 32 changes to the lowest. Another learned potential relaxed the lowest again. DFT relaxed 5 of the proposed structures.", "reaction": "Cl(g) → Cl*", "its_energy_eV": {"covered": {"rev-vdW-DF2": -2.58, "r²SCAN+rVV10": -2.69, "optB88-vdW": -2.58, "RPBE": -1.75, "range": "0.94 eV, 39% of their mean size (0.11 eV without RPBE)", "signs": "agree"}, "clean": {"rev-vdW-DF2": -3.56, "r²SCAN+rVV10": -3.69, "optB88-vdW": -3.51, "RPBE": -3.08}}, "rise_from_the_clean_face_eV": {"rev-vdW-DF2": 0.99, "r²SCAN+rVV10": 1.0, "optB88-vdW": 0.93, "RPBE": 1.33, "range": "0.40 eV, 38% of their mean size (0.07 eV without RPBE)", "signs": "agree"}, "in_rev-vdW-DF2": {"bonded": "Cl to 1 Ni", "bonded_on_the_clean_face": "Cl to 2 Ni", "bonds_to_the_slab_Å": {"Cl1–Ni(s)": [2.16]}, "bader_charge_e": -0.56, "work_function_eV": {"the_layer_alone": 4.36, "with_it": 4.86}, "wavenumbers_cm-1": "82 100 270", "to_the_nearest_spectators_Å": ["Cl1–H(l) 2.72", "Cl1–H(l) 2.75", "Cl1–H(l) 3.00"], "structure_Å": "Cl1 0.00 0.00 2.08; Ni(s) 0.30 -0.40 -0.02; H(l) -2.49 0.97 1.56; H(l) 2.15 1.40 1.08; H(l) -2.18 -2.01 1.65"}, "run_times": ["a search for a fragment's layers with the learned potential PET-MAD (128 atoms): 4,449 s on 16 vCPUs (AMD EPYC).", "anneals by molecular dynamics, and relaxations with a learned potential, and not DFT (104 atoms): 88 s on one shared H100.", "relaxations with a learned potential, and not DFT, 2 runs (104 to 105 atoms): 1 to 2 s each on one shared H100.", "rev-vdW-DF2 relaxation of a slab in our DFT code, 10 runs (104 to 105 atoms): 66 to 297 s each on 16 vCPUs (AMD EPYC, Intel Xeon).", "rev-vdW-DF2 single point on a slab in our DFT code, with a search for lower electronic states, 4 runs (104 to 105 atoms): 40 to 662 s each on 16 vCPUs (AMD EPYC, Intel Xeon).", "a search for a fragment's poses with the learned potential PET-MAD (73 atoms): 44 s on 16 vCPUs (AMD EPYC).", "a search for a fragment's poses among spectators with the learned potential PET-MAD (105 atoms): 341 s on 16 vCPUs (AMD EPYC).", "r²SCAN+rVV10 single point on a slab in our DFT code, with a search for lower electronic states, 2 runs (104 to 105 atoms): 223 to 246 s each on 16 vCPUs (AMD EPYC, Intel Xeon).", "optB88-vdW single point on a slab in our DFT code, with a search for lower electronic states, 2 runs (104 to 105 atoms): 74 to 127 s each on 16 vCPUs (AMD EPYC, Intel Xeon).", "RPBE single point on a slab in our DFT code, with a search for lower electronic states, 2 runs (104 to 105 atoms): 50 to 55 s each on 16 vCPUs (AMD EPYC, Intel Xeon).", "rev-vdW-DF2 force constants of an adsorbate by finite differences in our DFT code (105 atoms): 224 s on 16 vCPUs (Intel Xeon)."]}